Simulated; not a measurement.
{"formula": "IrTe6Cl3", "space_group": "R-3c", "property": "relaxed structure and formation energy", "method": {"name": "r²SCAN+rVV10", "program": "our DFT code", "known_error": "On crystals of molecules or chains in our tests, it missed measured formation enthalpies by 0.07 eV per atom and volumes by 3% on average. Its competing phases and elements may have used any of our builds. Put on one zero, their energies agreed within 0.13 meV per atom in nine of ten, but about one magnetic run in fifty ended in another state."}, "notes": ["A learned potential took the relaxation's first steps, and DFT finished it. No distortion of lower symmetry was looked for, except any that an order of spins or orbitals brings, so the crystal may be unstable against one.", "The values with spin–orbit coupling rest on a further run, with no atom moved. All the others leave it out. In our tests on six compounds, our DFT code and VASP differed by 0.01 eV per atom on average in the coupling's effect on the formation energy.", "The hull is built from a list of measured and predicted phases of these elements, in the same method. Most of those were relaxed by a learned potential and then loosely by DFT, which in a few left the potential's cell as it was.", "In our tests the cohesive energies of 22 transition metals missed by 0.4 eV per atom on average, and a compound carries its elements' errors in proportion.", "The formation energy is relative to fcc Ir, trigonal Te and Cl₂ molecules.", "Our list of phases has no other structure of this formula, so none was compared.", "In our tests on compounds of Rh, Ir, Pd, Pt or Au with oxygen or a halogen, the gap in r²SCAN+rVV10 was typically 30 to 50% narrower than HSE06's, which may itself be too wide.", "With spin–orbit coupling a gap in r²SCAN+rVV10 is usually too narrow, so it needn't be nearer the real one than the gap without."], "caution": "Some of these results are doubtful; see the notes after them.", "values": {"formation_energy_eV_per_atom": -0.456, "energy_above_hull_meV_per_atom": 0, "cohesive_energy_eV_per_atom": 3.11, "band_gap_eV": 1.27, "gap_is_direct": false, "least_direct_gap_eV": 1.58, "density_g_per_cm3": 6.06, "volume_Å3_per_atom": 29.14, "magnetic_order": "none", "formation_energy_with_spin_orbit_eV_per_atom": -0.442, "band_gap_with_spin_orbit_eV": 0.93, "least_direct_gap_with_spin_orbit_eV": 1.12, "dimensions_of_bonding": 1, "is_polar": false, "nearest_neighbours_Å": {"Ir–Te": 2.67, "Te–Cl": 2.81}, "neighbours": {"Ir": "6 Te at 2.67 Å [IrTe₆ octahedron, angles 85 to 93°]", "Te": "1 Ir at 2.67 Å, 1 Cl at 2.81 Å and 2 Te at 2.87 Å", "Cl": "2 Te at 2.81 Å (87° apart)"}, "lowest_mixture_of_other_formulas": [{"formula": "IrTe7Cl7", "space_group": "P-1", "share_of_atoms": 0.5, "formation_energy_eV_per_atom": -0.581, "structure_is_from": "the Materials Project"}, {"formula": "IrTe2Cl", "space_group": "Pca2_1", "share_of_atoms": 0.267, "formation_energy_eV_per_atom": -0.556, "structure_is_from": "our own calculations"}, {"formula": "Te", "share_of_atoms": 0.233}], "energy_above_that_mixture_meV_per_atom": -18}, "structure": {"cell": {"a": 14.407, "c": 9.726}, "sites": [["Ir", "6a", 0, 0, 0.25], ["Te", "36f", 0.0785, 0.1762, 0.0949], ["Cl", "18e", 0.7312, 0, 0.25]], "relaxed_in": "r²SCAN+rVV10", "before_relaxation": {"source": "a calculated one from the Materials Project", "space_group": "R-3c", "cell": {"a": 14.665, "c": 9.807}, "sites": [["Ir", "6a", 0, 0, 0.25], ["Te", "36f", 0.0782, 0.1734, 0.0951], ["Cl", "18e", 0.7358, 0, 0.25]]}}, "notes_on_the_results": {"notes": ["The strongest bonds, judged by their lengths, form chains, and the shortest contact between those is Cl–Cl at 3.62 Å.", "The relaxed crystal is itself among the listed phases, one from the Materials Project, and the Materials Project or the COD lists a sample in its space group.", "No moments survive from a start with parallel spins.", "The band gap is indirect, from Γ to the zone-boundary point k = (0.5, 0.5, 0). The least direct gap lies at Γ. Here k is in the reciprocal axes of the conventional cell.", "Its band edges weren't searched for again with spin–orbit coupling, so its gap with that may be too wide."]}, "run_times": {"relaxation_and_ground_state": ["Our DFT code, r²SCAN+rVV10 single point (20 atoms, 3×3×3 k-mesh, spin-polarised): 36 s on 4 vCPUs (Intel Xeon).", "Our DFT code, r²SCAN+rVV10 relaxation (20 atoms, 3×3×3 k-mesh, 9 steps): 34 s on 4 vCPUs (Intel Xeon 6975P-C).", "Our DFT code, r²SCAN+rVV10 relaxation (20 atoms, 80 k-points, 2 steps): 3 s on one H100 GPU.", "Our DFT code, r²SCAN+rVV10 single point with band energies, 2 runs (20 atoms, 3×3×3 k-mesh): 10 s (bands at 20 k-points) and 17 s (bands at 37 k-points) on 16 vCPUs (AMD EPYC).", "Our DFT code, r²SCAN+rVV10 single point (20 atoms, 3×3×3 k-mesh): 19 s on 4 vCPUs (AMD EPYC).", "Our DFT code, r²SCAN+rVV10+SOC single point with band energies (20 atoms, 3×3×3 k-mesh, bands at 10 k-points): 20 s on 16 vCPUs (AMD EPYC).", "Together these used 18 vCPU-minutes and 3 s of an H100."]}}